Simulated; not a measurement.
{"property": "capture of carriers at a defect's level", "host": "β-Si₃N₄", "formula": "Si3N4", "space_group": "P6_3/m", "defect": "Ti on a site of Si next to a vacancy of Si", "symbol": "Ti_Si–v_Si", "level": "(-2/-3)", "method": "Every value is calculated by DFT, and not measured, in our plane-wave PAW DFT code. Each is under its method's name: the screened hybrid HSE06; DD-r²SCAN, which is r²SCAN with a share of 1/ε∞ = 0.248 of unscreened exact exchange; the middle-range hybrid HISS; or plain r²SCAN, whose gap is too narrow. The cell has 168 sites, on r²SCAN's lattice, with one mean-value k-point and smooth cutoffs centred on 480 eV (HSE06 and HISS) and 510 eV (DD-r²SCAN and r²SCAN). Each charge's start came from a search of many sites, shapes and spins in r²SCAN and HSE06, on an earlier build, or from further HSE06 relaxations that bettered it. HSE06 relaxed those starts. To find two states that a downhill path joins, one charge's structure is then given the other charge and relaxed. Each method relaxed both states at those spins, and followed each along the line through the minima, with closed shells kept unpolarised. Lower electronic states were searched for at both minima's structures, and not at the other points. The points take a looser SCF tolerance than the default, which moved a test's energy by under 0.2 meV. Where the carrier leaves its orbital on the defect, the difference of the two curves is extended as a straight line. Levels have Kumagai and Oba's correction (Phys. Rev. B 89, 195205), and count from that method's own band edges. The ions beyond the cell are added, as a second vibration that a point charge displaces, to the relaxation energies, Huang–Rhys factors, light, barriers and cross-sections. Cross-sections follow Alkauskas, Yan and Van de Walle (Phys. Rev. B 90, 075202), on each method's anharmonic curves. All take HSE06's electron–phonon coupling with the bands within 26 meV of the edge, uncorrected for the cell's charge, and a point charge's Sommerfeld factor at HSE06's harmonic mean mass. That analysis is by our own code. There is no spin–orbit coupling, dispersion term, vibrational entropy or narrowing of the gap by vibrations.", "lab_check": {"result": "This kind missed most of the marks that were set before it was compared with measurements. Only its levels passed. The figures are HSE06's, mostly for Si, Ge and GaN, and no gate oxide or silicon nitride was checked.", "levels": "Passed in HSE06 and DD-r²SCAN, and missed in the other two. 55 of 57 were found, and missed by 0.13 eV on average (10% of the gap), and by up to 0.67. DD-r²SCAN's missed by 0.13, HISS's by 0.18 and r²SCAN's by 0.28. Differences within a host missed by 0.14 eV, which is 90% of their mean size, though those over 0.2 eV had the right sign in 93% of pairs. The only three in oxides (Ga₂O₃ and ZnO) were all about 0.4 eV too shallow (34 to 71% of their depth). HSE06's gaps of GaN and AlN are 8% too narrow, and the other hybrids' 5 to 16% too wide. Oxides' gaps may be further off.", "relaxation_energies": "Missed. 20 were too large by 0.17 eV on average (53% of the measured mean), as an offset and not a factor, and the other hybrids' were larger still. In GaN about 0.07 eV of that comes from how the measured ones are defined. Changes within a host were good to 28%, and those over 0.1 eV had the right sign in 96% of pairs. Ten phonon energies were 37% too low, largely as they leave out the ions beyond the cell.", "light": "Missed. All 16 energies were too low, by 0.45 eV on average (17%; DD-r²SCAN's missed by 12% and HISS's by 11%) and by up to 1.3 in ZnO, though changes over 0.2 eV within a host all had the right sign. Ten widths in GaN were within 11% on average, but their order was unreliable.", "cross_sections": "Missed badly. 30 of 44 got a value. The 16 that release under three times their relaxation energy were off by a median factor of 10, and by up to 10⁵. The other 14 were off by a median factor of about 6,000, and by up to 10¹⁰ or more, nearly all too low, as were all 7 at attractive centres.", "barriers": "Missed. The cross-sections' own had a value for only 11, which missed by 0.02 eV on average, or as much as their size. Of the 16 classical barriers on the curves, 8 were under 0.1 eV, and the rest were 0.12 to 2.3 eV. So a high barrier or a small cross-section here doesn't show that the real capture is slow."}, "known_error": "A random sample, of 69 levels of 25 defects, was repeated in HSE06 in a cell about twice as large, at one k-point. In gaps over 2 eV the levels moved by 0.3% of the gap on average, the relaxation energies by 1.5% of their mean and the barriers by 5% of theirs. In narrower gaps those were 1.3%, 7% and 27%, the last mostly in a few cases. Cross-sections typically moved under twofold, but at worst by over 10⁵ (in Ge). By the later, fuller set of those repeats, about one in nine distances between the minima, and one in seven Huang–Rhys factors, moved by 10% or more. Searching 26 crossings in all coordinates changed their barriers by about 20% of their mean, and lowered 5 by over 0.1 eV. In a small cell, VASP's HSE06 repeated 172 sums of the two relaxation energies to 0.3% of their mean in the wider gaps, and to 0.5% in the narrower. In one more it ended in another electronic state, and was 55% higher. A barrier that rests on an extended curve is rough. Searching 61 defects again, with three times the random moves, found a lower state at 7 of their 183 stable charges (4%).", "definitions": "Q is the mass-weighted distance along the straight line from the higher charge's minimum (x = 0) to the lower's (x = 1). A charge's relaxation energy is its energy at the other's structure above its own minimum. Its phonon energy is from the cell's curvature along Q about that minimum, and its Huang–Rhys factor counts the phonons in its relaxation. A barrier on the curves is the least classical energy at which the two states meet, with the carrier at its band's edge. Tunnelling or a crossing off the line can make a real activation energy far lower, and a repulsive centre's field adds to it. Marcus's is (released − λ)²/4λ, for the mean relaxation energy λ, where the two are within twofold. A capture is inverted if it releases more than the final charge's relaxation energy. Light's energies are vertical ones, between the level and that band's edge. They're given where they lie in the gap and both charges keep the carrier on the defect, and don't show that it glows. A width is at half height, for a Gaussian. It takes one vibration along the line for all those in the cell, and so is narrower than they would give wherever soft and stiff ones both take part. A cross-section is for direct capture by many phonons alone, into one final structure, and is the coefficient over √(3kT/m), with the density-of-states mass. It leaves out capture through excited or hydrogen-like states, other vibrations, Auger capture and light, so a real one can be far larger. The carrier is taken to be in its band, though many oxides trap holes by themselves. A host's atom between the sites, with an empty site beside it, has sometimes just swung aside by about 1 Å, with its bonds whole. A small v is a vacancy.", "notes_with_values_in_HSE06_unless_they_name_another_method": ["Some of these results are doubtful; see the notes after them."], "band_gap_eV": {"HSE06": 5.77, "DD-r²SCAN": 6.95, "HISS": 6.62, "r²SCAN": 4.99}, "level_above_valence_band_eV": {"HSE06": 1.07, "DD-r²SCAN": 1.22, "HISS": 2.33, "r²SCAN": 1.05}, "distance_between_the_minima_u½Å": {"HSE06": 0.93, "DD-r²SCAN": 0.94, "HISS": 5.41, "r²SCAN": 0.63}, "longest_move_of_an_atom_Å": {"HSE06": 0.08, "DD-r²SCAN": 0.08, "HISS": 1.08, "r²SCAN": 0.06}, "part_of_each_relaxation_energy_from_ions_beyond_the_cell_eV": 0.21, "states": [{"charge": -2, "net_spin_μB": 0, "structure_in_HSE06": "One Ti lies between the sites, with 6 N at 1.75 to 2.72 Å. A 4-fold site of Si is empty, 1.56 Å from the Ti. A 4-fold site of Si is empty, 1.56 Å from the Ti. The two empty sites are 2.91 Å apart.", "relaxation_energy_eV": {"HSE06": 0.4, "DD-r²SCAN": 0.43, "HISS": 1.82, "r²SCAN": 0.3}, "phonon_energy_meV": {"HSE06": 44, "DD-r²SCAN": 46, "HISS": 83, "r²SCAN": 44}, "Huang_Rhys_factor": {"HSE06": 5.9, "DD-r²SCAN": 6.3, "HISS": 21.0, "r²SCAN": 3.6}}, {"charge": -3, "net_spin_μB": 1, "structure_in_HSE06": "One Ti lies between the sites, with 6 N at 1.79 to 2.66 Å. A 4-fold site of Si is empty, 1.58 Å from the Ti. A 4-fold site of Si is empty, 1.58 Å from the Ti. The two empty sites are 2.91 Å apart.", "relaxation_energy_eV": {"HSE06": 0.44, "DD-r²SCAN": 0.49, "HISS": 2.57, "r²SCAN": 0.32}, "phonon_energy_meV": {"HSE06": 49, "DD-r²SCAN": 53, "HISS": 33, "r²SCAN": 51}, "Huang_Rhys_factor": {"HSE06": 6.3, "DD-r²SCAN": 6.9, "HISS": 74.0, "r²SCAN": 3.9}}], "electron_capture": {"reaction": "Ti_Si–v_Si(-2) + e⁻ → Ti_Si–v_Si(-3)", "centre": "repulsive", "energy_released_eV": {"HSE06": 4.7, "DD-r²SCAN": 5.73, "HISS": 4.3, "r²SCAN": 3.94}, "barrier_rests_on_an_extended_curve_in": "HISS", "barrier_on_the_curves_eV": {"HSE06": "over 2.5", "DD-r²SCAN": "over 2.5", "HISS": "0.2 to 2.1, by where the extension begins", "r²SCAN": "over 2.5"}, "Marcus's_barrier_eV": {"HSE06": "over 2.5", "DD-r²SCAN": "over 2.5", "HISS": 0.5, "r²SCAN": "over 2.5"}, "emitted_light_eV": {"HSE06": 4.26, "DD-r²SCAN": 5.24, "HISS": 1.72, "r²SCAN": 3.61}, "its_width_at_0_K_eV": {"HSE06": 0.46, "DD-r²SCAN": 0.48, "r²SCAN": 0.43}, "absorbed_light_that_frees_the_carrier_eV": {"HSE06": 5.09, "DD-r²SCAN": 6.15, "HISS": 6.12, "r²SCAN": 4.23}, "doubts_on_the_cross_section": "In HSE06 the capture releases over three times its relaxation energy, where one vibration gives far too little, and other routes usually take over. The coupling along the line is very weak, as it is where symmetry forbids it, so other vibrations, or a band just past the edge, may carry the capture. A point charge overstates the repulsion of so heavy or weakly screened a carrier.", "direct_multiphonon_cross_section_at_300_K_cm²": {"HSE06": "under 1e-24", "DD-r²SCAN": "under 1e-24", "r²SCAN": "under 1e-24"}, "in_HSE06": {"coupling_eV_per_u½Å": 0.0007, "coupling_taken_at": "Ti_Si–v_Si(-2)", "Sommerfeld_factor_at_300_K": 1.1e-05}}, "hole_capture": {"reaction": "Ti_Si–v_Si(-3) + h⁺ → Ti_Si–v_Si(-2)", "centre": "attractive", "energy_released_eV": {"HSE06": 1.07, "DD-r²SCAN": 1.22, "HISS": 2.33, "r²SCAN": 1.05}, "barrier_on_the_curves_eV": {"HISS": "not found, as the level stops moving"}, "Marcus's_barrier_eV": {"HSE06": 0.26, "DD-r²SCAN": 0.32, "HISS": 0.0, "r²SCAN": 0.44}, "emitted_light_eV": {"HSE06": 0.67, "DD-r²SCAN": 0.8, "HISS": 0.51, "r²SCAN": 0.76}, "its_width_at_0_K_eV": {"HSE06": 0.43, "DD-r²SCAN": 0.44, "r²SCAN": 0.41}, "absorbed_light_that_frees_the_carrier_eV": {"HSE06": 1.51, "DD-r²SCAN": 1.71, "HISS": 4.9, "r²SCAN": 1.38}, "doubts_on_the_cross_section": "An attractive centre often captures much faster through its hydrogen-like states.", "direct_multiphonon_cross_section_at_300_K_cm²": {"HSE06": 4.7e-16, "DD-r²SCAN": 1.5e-16, "r²SCAN": 7.7e-17}, "its_range_among_the_hybrids_in_decades": 0.5, "in_HSE06": {"coupling_eV_per_u½Å": 0.014, "coupling_taken_at": "Ti_Si–v_Si(-2)", "Sommerfeld_factor_at_300_K": 62.0, "coefficient_at_300_K_cm³_per_s": 5.4e-09, "cross_section_cm²": {"150 K": 7.9e-16, "450 K": 4e-16}, "its_activation_energy_near_300_K_eV": -0.01}}, "agreement_between_methods": {"the_level_lies": {"in the gap's lower half": "HSE06, DD-r²SCAN, HISS and r²SCAN"}, "the_lower_barrier_on_the_curves_is": {"the hole's": "HSE06, DD-r²SCAN and r²SCAN"}, "the_electron's_capture_is": {"inverted": "HSE06, DD-r²SCAN, HISS and r²SCAN"}, "the_hole's_capture_is": {"inverted": "HSE06, DD-r²SCAN, HISS and r²SCAN"}, "range_of_λ_among_the_hybrids_as_percent_of_its_mean": 174}, "atoms_in_HSE06": {"orbital_that_takes_the_carrier": "By Löwdin's projections at x = 0.5 and one k-point, which can make like atoms differ, it has 26% on N1 (mostly p), 16% on N4 (mostly p), 16% on N5 (mostly p), 6% on N3 (mostly p) and 6% on N2 (mostly p), and 4% on the half of the atoms that is furthest from the defect.", "bonds_and_near_distances_that_change_most_Å_from_-2_to_-3": ["N8–Ti1 2.724 → 2.660", "N4–N7 3.058 → 3.108", "N6–N5 3.058 → 3.107", "N3–Ti1 2.048 → 2.010", "N2–Ti1 2.048 → 2.011", "N1–Ti1 1.753 → 1.788", "Si2–N5 1.662 → 1.631", "N4–Si1 1.662 → 1.632"], "shortest_distances_between_a_vacancy's_neighbours_Å": ["N–N 2.91 → 2.89 (2.78 in the perfect crystal)", "N–N 2.91 → 2.89 (2.78 in the perfect crystal)", "N–N 2.96 → 2.97 (2.84 in the perfect crystal)", "N–N 2.96 → 2.97 (2.84 in the perfect crystal)", "N–N 2.97 → 2.98 (2.91 in the perfect crystal)", "N–N 2.98 → 2.99 (2.91 in the perfect crystal)"], "columns": "atom | place at x = 0, in Å from the defect's middle | move to x = 1, in Å | moments at x = 0 and 1, in μB | Bader charges likewise", "nearest_atoms": ["Ti1 | -0.01 -0.38 0.00 | 0.06 -0.06 0.00 | 0.00 0.03 | 2.20 2.21", "N1 | 0.14 1.37 0.00 | 0.00 -0.01 0.00 | 0.00 0.63 | -1.51 -1.39", "N2 | 1.43 -0.93 -1.35 | 0.00 -0.02 -0.02 | 0.00 0.00 | -2.10 -2.21", "N3 | 1.43 -0.93 1.35 | 0.00 -0.02 0.02 | 0.00 0.00 | -2.10 -2.21", "N4 | -0.03 1.22 2.96 | 0.06 0.02 0.02 | 0.00 0.09 | -2.04 -2.25", "N5 | -0.03 1.22 -2.97 | 0.06 0.02 -0.02 | 0.00 0.08 | -2.04 -2.26", "N6 | -1.48 -0.93 -1.34 | 0.02 -0.01 0.00 | 0.00 0.01 | -2.21 -2.23", "N7 | -1.48 -0.93 1.34 | 0.02 -0.01 0.00 | 0.00 0.01 | -2.21 -2.23", "N8 | 0.35 -3.08 0.00 | 0.00 0.00 0.00 | 0.00 0.00 | -2.39 -2.39", "Si1 | 0.01 0.20 4.28 | 0.00 0.03 -0.01 | 0.00 0.01 | 3.19 3.18", "Si2 | 0.01 0.20 -4.29 | 0.00 0.03 0.01 | 0.00 0.01 | 3.18 3.18"]}, "curves_in_HSE06": {"columns": "x | Q in u½Å | the cell's energy in eV above its own minimum, of Ti_Si–v_Si(-2) | of Ti_Si–v_Si(-3). Brackets mark a point that the curve leaves out, as one charge's electrons are changing their state there or before it, and a dash one that wasn't obtained.", "points": ["-3.45 | -3.22 | 2.601 | 4.194", "-2.55 | -2.38 | 1.405 | 2.647", "-1.70 | -1.58 | 0.609 | 1.526", "-0.84 | -0.79 | 0.146 | 0.735", "0.00 | 0.00 | 0.000 | 0.231", "0.25 | 0.23 | 0.012 | 0.132", "0.50 | 0.47 | 0.049 | 0.060", "0.75 | 0.70 | 0.109 | 0.015", "1.00 | 0.93 | 0.191 | 0.000", "1.76 | 1.64 | 0.557 | 0.148", "2.53 | 2.36 | (1.129) | 0.608", "3.30 | 3.08 | – | 1.403", "4.12 | 3.84 | – | 2.600"]}, "host_crystal": {"primitive_cell_Å": ["0.0000 0.0000 -2.9061", "3.8027 -6.5865 0.0000", "-7.6055 0.0000 0.0000"], "supercell_matrix": [[0, 2, 1], [0, 1, -1], [-4, -1, 0]], "nearest_image_Å": 13.2, "means_over_directions_in_r²SCAN": {"optical_permittivity": 4.02, "static_permittivity": 7.75, "mean_longitudinal_optical_phonon_meV": 130}, "masses_of_one_band_and_valley_in_HSE06": {"electron": {"density_of_states": 0.71, "harmonic_mean": 0.47}, "hole": {"density_of_states": 1.0, "harmonic_mean": 0.96}}}, "notes_on_the_results": {"notes_with_values_in_HSE06_unless_they_name_another_method": ["This Ti_Si–v_Si(-2) lies 1.90 eV above the lowest that was found at that charge, and so is metastable. The level between the two charges' lowest states is at 2.97 eV from the valence band's edge.", "In Ti_Si–v_Si(-2), Ti has left its site.", "At its own structure Ti_Si–v_Si(-2) has a lower electronic state than the one whose values are given: by 0.51 eV in HSE06 (net spin 2 μB), 0.81 eV in DD-r²SCAN (net spin 2 μB) and 0.20 eV in r²SCAN (net spin 2 μB).", "At the other charge's structure Ti_Si–v_Si(-2) has a lower electronic state than the one whose values are given: by 0.49 eV in HSE06 (net spin 0 μB), 0.81 eV in DD-r²SCAN (net spin 2 μB), 1.00 eV in HISS (net spin 2 μB) and 0.17 eV in r²SCAN (net spin 2 μB).", "In Ti_Si–v_Si(-3), Ti has left its site.", "Ti_Si–v_Si(-3) is never the lowest charge (a negative U), by at least 0.21 eV: -2 and -4 are equal at 2.77 eV from the valence band's edge.", "In HISS an atom ended over 0.25 Å from its start, so the values are for another structure than HSE06's.", "In HISS the level stops moving along the line before it reaches the valence band. An excited state, which an extended curve may follow, or other motions could still take it there, so this doesn't show that holes are captured slowly.", "In HISS the range of the electron's barrier includes an extension from a point at which two orbitals seem to mix, which tends to be too high.", "In HISS the carrier changes its orbital on the defect between the minima. The curves keep to one orbital, so barriers beyond that change are less sure.", "In HISS an atom moves by over 0.6 Å, so one straight vibration describes the change only roughly."]}, "run_times": ["HSE06 relaxation and search for lower electronic states in our DFT code, 4 runs (167 atoms): 22 to 80 s each on one H100.", "HSE06 in our DFT code: both charges' relaxations, the points of both curves, and the searches for lower electronic states (167 atoms): 196 s on one H100.", "HSE06 relaxation of the perfect supercell, and band edges in the primitive cell, in our DFT code (168 atoms): 27 s on one H200.", "HSE06 electron–phonon couplings with the band edges in our DFT code (167 atoms): 51 s on one H100.", "DD-r²SCAN in our DFT code: both charges' relaxations, the points of both curves, and the searches for lower electronic states (167 atoms): 406 s on one H100.", "DD-r²SCAN relaxation of the perfect supercell, and band edges in the primitive cell, in our DFT code (168 atoms): 17 s on one H200.", "HISS in our DFT code: both charges' relaxations, the points of both curves, and the searches for lower electronic states (167 atoms): 433 s on one H100.", "HISS relaxation of the perfect supercell, and band edges in the primitive cell, in our DFT code (168 atoms): 37 s on one H200.", "r²SCAN in our DFT code: both charges' relaxations, the points of both curves, and the searches for lower electronic states (167 atoms): 938 s on 32 vCPUs (AMD EPYC 9755).", "r²SCAN relaxation of the perfect supercell, and band edges in the primitive cell, in our DFT code (168 atoms): 12 s on 32 vCPUs (AMD EPYC)."]}